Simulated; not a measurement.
{"formula": "LaYMg14", "space_group": "P-6m2", "property": "Bader charges", "method": {"name": "r²SCAN, with Bader's analysis of the density", "program": "our DFT code", "known_error": "In our tests on over 100 crystals, our DFT code's and VASP's mean charges of an element differed by 0.01 e in the median, and by about 0.3 e at most, in perchlorates, where our DFT code's match a calculation with all the electrons."}, "notes": ["Sites are numbered by element in the order of the structure's list, and are given only where an element's atoms differ by 0.05 e or more.", "A Bader charge is not an oxidation state: in a salt it's usually smaller, and in an alloy it also counts how the atoms share the space.", "Our own script averages the atoms' charges, and gives any maximum of the density on a bond between two like atoms of a non-metal or metalloid to those atoms.", "Electrons between the atoms, as in an electride, count as an atom's unless the density has a maximum there."], "caution": "The crystal's structure or ground state is in some doubt; see the notes after the results.", "structure": {"cell": {"a": 6.67, "c": 10.342}, "sites": [["La", "1a", 0, 0, 0], ["Y", "1b", 0, 0, 0.5], ["Mg", "2h", "1/3", "2/3", 0.2459], ["Mg", "3j", 0.5068, 0.4932, 0], ["Mg", "3k", 0.5028, 0.4972, 0.5], ["Mg", "6n", 0.8279, 0.1721, 0.2536]], "relaxed_in": "r²SCAN", "starting_structure": "a calculated one from the Alexandria database"}, "values": {"mean_charges_e": {"La": -0.9, "Y": -0.82, "Mg": 0.12}, "charges_of_unlike_sites_e": {"Mg1": 0.58, "Mg2": 0.11, "Mg3": 0.16, "Mg4": -0.04}, "mean_basin_volumes_Å3": {"La": 44.6, "Y": 40.9, "Mg": 22.3}}, "ground_state": {"method": "r²SCAN", "program": "our DFT code", "energy_above_hull_meV_per_atom": 99, "magnetic_order": "none"}, "notes_on_the_results": {"notes": ["The remaining notes are on the crystal's structure and ground state.", "Learned potentials relaxed some other structures of this formula and put them higher, and DFT didn't calculate them, so one may still be lower."]}, "run_times": {"this_property": ["Our DFT code, r²SCAN single point with Bader charges (16 atoms, 700 k-points): 23 s on 16 vCPUs (AMD EPYC)."]}}